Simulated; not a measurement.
{"formula": "RbHgI", "space_group": "P4/nmm", "property": "band gap", "method": {"name": "HSE06, without phonons or spin–orbit coupling, but for the values that name the coupling", "program": "dft", "known_error": "In our tests on 150 semiconductors to which it gave 1 to 4 eV, HSE06 missed the measured gap by 0.3 eV on average, and was up to about 1 eV too narrow in ionic ones."}, "notes": ["The change that spin–orbit coupling makes to the gap is from HSE06 made self-consistent with it.", "In our tests on 16 gaps under 4 eV, HSE06 with the coupling was 0.2 eV narrower than measured on average, and it can be 1 eV narrower in an ionic crystal."], "structure": {"origin_choice": 2, "cell": {"a": 5.05, "c": 9.562}, "sites": [["Rb", "2c", 0.25, 0.25, 0.3034], ["Hg", "2a", 0.75, 0.25, 0], ["I", "2c", 0.25, 0.25, 0.6832]], "relaxed_in": "r²SCAN+rVV10", "starting_structure": "a calculated one from the Alexandria database"}, "values": {"band_gap_eV": 1.85, "gap_type": "indirect", "valence_top_at": "Z", "conduction_bottom_at": "M", "least_direct_gap_eV": 2.75, "least_direct_gap_at": "Z", "band_gap_with_spin_orbit_eV": 1.76, "least_direct_gap_with_spin_orbit_eV": 2.68}, "ground_state": {"method": "r²SCAN+rVV10", "program": "dft", "energy_above_hull_meV_per_atom": 102, "band_gap_eV": 1.79, "band_gap_with_spin_orbit_eV": 1.7, "magnetic_order": "none"}, "run_times": {"this_property": ["HSE06 single point with band energies, 2 runs (6 atoms): 8 s (18 k-points, bands at 2 k-points) and 18 s (75 k-points, bands at 5 k-points) on 16 vCPUs (Intel Xeon).", "HSE06+SOC single point with band energies (6 atoms, 18 k-points, bands at 2 k-points): 73 s on 16 vCPUs (Intel Xeon).", "Together these used 26 vCPU-minutes."]}}